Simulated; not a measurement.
{"formula": "LaYZr2O7", "space_group": "Imma", "property": "Seebeck coefficient against doping and temperature", "of": {"carriers": "electrons"}, "method": {"name": "Boltzmann equation at a constant relaxation time, on r²SCAN's bands with spin–orbit coupling", "program": "The DFT code and BoltzTraP2 26.3.1", "known_error": "In our only tests with gaps over 1 eV in r²SCAN, on three oxides and TiCoSb, whose gaps reach 2.2 eV, it fell short of all 14 measured coefficients, typically by a third."}, "notes": ["BoltzTraP2 interpolated the bands from 101 k-points that symmetry leaves distinct, and misses further points near the edges by about 2 meV.", "Each mass is that of one parabolic band with as many electrons and the same conductivity or Seebeck coefficient.", "The values without an axis are for grains of all orientations side by side.", "While one sign of carrier conducts, the coefficient depends on how the relaxation time changes with energy, and not on its length. The second set of values has scattering in proportion to the density of states, which in doped crystals missed measurements by more, nearly always falling short, and sometimes had the wrong sign.", "The highest power factor is sought among the dopings of 10¹⁷ to 10²¹ per cm³ that give the coefficient the carriers' own sign, and leave the Fermi level within 0.5 eV of the gap.", "Doping only moves the Fermi level in the static crystal's bands, which is crude at 10²¹ per cm³. Phonon drag and polarons are left out, and whether the crystal can be so doped or so heated isn't calculated.", "The remaining notes are on the crystal's structure and ground state.", "The gap in r²SCAN is typically 20 to 30% too narrow, by our tests."], "values": {"net_doping_per_cm3": [1e+18, 1e+19, 1e+20, 1e+21], "seebeck_coefficient_microvolt_per_K": {"300 K": [-472, -278, -110, -28], "600 K": [-566, -369, -183, -51], "900 K": [-621, -423, -232, -71]}, "seebeck_coefficient_with_scattering_by_density_of_states_microvolt_per_K": {"300 K": [-416, -224, -68, 7], "600 K": [-505, -308, -125, 6], "900 K": [-557, -359, -168, -7]}, "seebeck_coefficient_by_axis_microvolt_per_K": {"a": {"300 K": [-472, -277, -109, -27], "600 K": [-565, -368, -182, -49], "900 K": [-619, -422, -230, -70]}, "b": {"300 K": [-473, -278, -111, -29], "600 K": [-568, -370, -185, -55], "900 K": [-624, -426, -234, -75]}, "c": {"300 K": [-472, -278, -110, -27], "600 K": [-566, -368, -183, -49], "900 K": [-620, -422, -230, -68]}}, "conductivity_over_relaxation_time_1e18_per_ohm_m_s": {"300 K": [0.031, 0.31, 2.8, 17], "600 K": [0.027, 0.27, 2.5, 16], "900 K": [0.023, 0.23, 2.1, 14]}, "conductivity_over_relaxation_time_by_axis_1e18_per_ohm_m_s": {"a": {"300 K": [0.028, 0.28, 2.6, 16], "600 K": [0.025, 0.25, 2.3, 14], "900 K": [0.021, 0.21, 1.9, 12]}, "b": {"300 K": [0.034, 0.34, 3.1, 20], "600 K": [0.03, 0.3, 2.8, 18], "900 K": [0.025, 0.25, 2.4, 16]}, "c": {"300 K": [0.03, 0.3, 2.8, 17], "600 K": [0.027, 0.26, 2.5, 15], "900 K": [0.022, 0.22, 2.1, 13]}}, "fermi_level_above_the_conduction_band_bottom_eV": {"300 K": [-0.08, -0.01, 0.08, 0.32], "600 K": [-0.21, -0.09, 0.05, 0.3], "900 K": [-0.38, -0.2, 0.0, 0.27]}, "conductivity_mass_in_electron_masses": {"300 K": [0.91, 0.92, 0.99, 1.6], "600 K": [1.0, 1.0, 1.1, 1.8], "900 K": [1.2, 1.2, 1.3, 2.0]}, "seebeck_mass_in_electron_masses": {"300 K": [0.85, 0.85, 0.87, 0.92], "600 K": [0.88, 0.88, 0.89, 0.86], "900 K": [0.9, 0.9, 0.9, 0.82]}, "highest_power_factor_over_relaxation_time_1e10_W_per_m_K2_s": {"300 K": 3.5, "600 K": 8.8, "900 K": 13}, "doping_at_that_power_factor_per_cm3": {"300 K": 6e+19, "600 K": 2e+20, "900 K": 2e+20}, "seebeck_coefficient_at_that_power_factor_microvolt_per_K": {"300 K": -138, "600 K": -151, "900 K": -167}, "gap_of_these_bands_eV": 3.94}, "structure": {"cell": {"a": 7.535, "b": 7.528, "c": 10.673}, "sites": [["La", "4a", 0, 0, 0], ["Y", "4c", 0.25, 0.25, 0.25], ["Zr", "4b", 0, 0, 0.5], ["Zr", "4d", 0.25, 0.25, 0.75], ["O", "4e", 0, 0.25, 0.1372], ["O", "4e", 0, 0.25, 0.4155], ["O", "4e", 0, 0.25, 0.8347], ["O", "16j", 0.2088, 0.037, 0.627]], "relaxed_in": "r²SCAN", "starting_structure": "a guess, made by putting other elements into another crystal's structure, and relaxing or resizing it with learned potentials"}, "ground_state": {"method": "r²SCAN", "program": "dft", "energy_above_hull_meV_per_atom": 32, "magnetic_order": "none"}, "notes_on_the_results": {"notes": ["The bands have a gap of 3.94 eV, against a gap of 3.96 eV without spin–orbit coupling. r²SCAN puts empty f bands too low and filled ones too high, so these results would be unreliable if the narrow f bands of La lay near a band edge, which this calculation doesn't tell.", "Within 0.3 eV of their bottom, the conduction bands have minima at Γ (one valley)."]}, "run_times": {"this_property": ["r²SCAN+SOC single point with band energies, 3 runs (22 atoms, 3×3×3 k-mesh): from 12 s (bands at 4 k-points) to 62 s (bands at 102 k-points) on 16 vCPUs (Intel Xeon), summing to 1.9 min.", "BoltzTraP2, band interpolation and Boltzmann transport (22 atoms, 20 bands, 101 irreducible k-points): 10 s on 4 vCPUs (AMD EPYC).", "BoltzTraP2, band interpolation and search for valleys (22 atoms, 20 bands, 101 irreducible k-points): 4 s on 4 vCPUs (AMD EPYC).", "Together these used 31 vCPU-minutes."]}}